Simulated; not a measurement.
{"formula": "Ga3AlAs4", "space_group": "P-43m", "property": "a dopant's or impurity's charge states, levels and formation energy", "of": {"defect": "interstitial N"}, "series": ["Guests between the atoms in Ga3AlAs4 (P-43m)", "N between the atoms in different crystals"], "results": {"r²SCAN": {"method": {"name": "r²SCAN supercell at one k-point, searched from several starting structures in PBEsol, corrected for its size, and set against HSE06's band edges, with the energies of the states that are stable or nearly so from a larger supercell of 96 atoms at four k-points", "program": "VASP 6.6.1 for the supercells and the alignment of the band edges, and our DFT code for the host's permittivities, gap in HSE06 and competing phases, with our own scripts for the search, the relaxations and the size correction", "known_error": "As it's run here, against 10 measured levels of interstitials (all in Si or Ge), this method was 0.08 eV off on average, or 7% of the gap (18% at worst), where guessing mid-gap is 27% off. Any that it didn't find in the gap (2) count as at its edge. That passed our mark. The tests of the method as it's run here weren't blind: the calculation, and our rules for which values count, were refined after results on those cases had been seen, though nothing was fitted to them. Formation energies were checked only for 8 interstitial 3d metals in Si, and were 0.43 eV (16%) from measured ones on average, and mostly too low.", "formation_energies": "They are VASP's, all raised by 0.11 eV, which is our DFT code's difference from it on single points at a charge of −1, each with its own elements. That is because VASP's PAW files here are lighter."}, "values": {"host_band_gap_in_HSE06_eV": 1.67, "stable_charges": [1, 0, -1], "transition_levels": [{"charges": "+1/0", "above_valence_band_eV": 0.07, "below_conduction_band_eV": 1.6}, {"charges": "0/-1", "above_valence_band_eV": 0.78, "below_conduction_band_eV": 0.89}], "formation_energy_with_fermi_level_at_valence_band_top_eV": {"+3": 5.22, "+2": 4.4, "+1": 4.24, "0": 4.31, "-1": 5.09, "-3": 8.95}, "formation_energy_with_fermi_level_in_mid_gap_eV": 4.25, "growth_for_these_energies": {"favours_the_defect": "most", "chemical_potentials_from_elements_at_0_K_eV": {"N": -2.01}, "in_equilibrium_with": ["elemental As", "solid AlAs from the Materials Project", "solid AlN from the Materials Project"]}, "unpaired_electrons": {"+1": null, "0": 1, "-1": 0}, "capture_of_a_carrier": {"check_of_the_relaxation_energy": {"method": "r²SCAN in VASP, on its own structures, corrected for each cell's size", "in_the_first_supercell_at_one_k_point_eV": 0.53, "in_96_atoms_with_four_k_points_eV": 0.6}, "charge_before": 0, "captures": "electron", "zero_phonon_line_eV": 0.89, "relaxation_energy_eV": 0.53, "mean_phonon_energy_meV": 28, "huang_rhys_factor": 18.9, "classical_barrier_to_nonradiative_capture_eV": 0.06, "emission_peak_if_radiative_eV": null, "emission_width_at_300_K_eV": null}}, "bader_charges": {"method": "Bader's partition of r²SCAN's density in our DFT code, on VASP's structures and spins, in units of e. They are usually much smaller than formal charges.", "by_the_cell's_charge": {"+1": {"guest": -1.72, "nearest_neighbours": [{"element": "Ga", "count": 1, "mean_charge": 1.01, "in_the_perfect_crystal": 0.77}, {"element": "Al", "count": 1, "mean_charge": 2.23, "in_the_perfect_crystal": 2.1}, {"element": "As", "count": 1, "mean_charge": 0.4, "in_the_perfect_crystal": -1.1}]}, "0": {"guest": -1.76, "nearest_neighbours": [{"element": "Ga", "count": 1, "mean_charge": 1.04, "in_the_perfect_crystal": 0.77}, {"element": "Al", "count": 1, "mean_charge": 2.24, "in_the_perfect_crystal": 2.1}, {"element": "As", "count": 1, "mean_charge": 0.15, "in_the_perfect_crystal": -1.1}]}, "−1": {"guest": -1.74, "nearest_neighbours": [{"element": "Ga", "count": 1, "mean_charge": 1.06, "in_the_perfect_crystal": 0.77}, {"element": "Al", "count": 1, "mean_charge": 2.25, "in_the_perfect_crystal": 2.1}, {"element": "As", "count": 1, "mean_charge": -0.22, "in_the_perfect_crystal": -1.1}]}}}, "second_code": {"method": "Our DFT code repeated the stable states in r²SCAN as single points on VASP's structures and spins, with its own PAW files and its own energies of the elements. It then searched each for a lower electronic state, with the spin free and the atoms held. The structures, the band edges, any change in a larger supercell and any hydrogen-like estimate are taken from the first calculation, so those aren't checked.", "levels_above_valence_band": {"(+1/0)": {"VASP_eV": 0.07, "dft_eV": 0.07, "difference_as_percent_of_the_gap": 0.0}, "(0/−1)": {"VASP_eV": 0.78, "dft_eV": 0.78, "difference_as_percent_of_the_gap": 0.1}}, "formation_energy_from_the_elements_in_mid_gap": {"VASP_eV": 2.13, "dft_eV": 2.25, "difference_as_percent": 5.3}, "search_by_charge": {"+1": "It found no state more than 0.05 eV lower.", "0": "It found no state more than 0.05 eV lower.", "−1": "It found no state more than 0.05 eV lower."}}, "g0w0": {"method": "Our DFT code ran G₀W₀ from r²SCAN, without spin–orbit coupling, on the host's own cell, with a k-mesh of 3×3×3, and on the defect's closed shells, with the supercell's 48 sites and one k-point. A closed shell's quasiparticle gives the level with the atoms held, and our own code corrects that for the cell's size, taking its charge as a point. VASP's energy of the relaxation that follows is added where an electron leaves, and subtracted where one arrives. A level that takes several electrons at once is the mean of its steps. These levels weren't converged in the cell's size or checked against measurements, and a d or f level can depend strongly on the functional from which G₀W₀ starts.", "host's_gap_eV": 1.77, "levels": {"(+1/0)": {"r²SCAN's_level_as_percent_of_HSE06's_gap": 4, "G₀W₀'s_level_above_its_valence_band_eV": 0.23, "as_percent_of_its_gap": 13, "steps": [{"from_charge": 1, "to_charge": 0, "G₀W₀'s_level_with_the_atoms_held_eV": 0.3, "r²SCAN's_relaxation_energy_eV": 0.17, "change_in_a_larger_supercell_eV": 0.09}]}, "(0/−1)": {"r²SCAN's_level_as_percent_of_HSE06's_gap": 47, "G₀W₀'s_level_above_its_valence_band_eV": 0.84, "as_percent_of_its_gap": 48, "steps": [{"from_charge": -1, "to_charge": 0, "G₀W₀'s_level_with_the_atoms_held_eV": 0.49, "r²SCAN's_relaxation_energy_eV": 0.37, "change_in_a_larger_supercell_eV": -0.02}]}}}}, "HSE06": {"method": {"name": "HSE06 supercell at one k-point, with the atoms relaxed from where r²SCAN left them after a search in PBEsol, and corrected for its size, with r²SCAN's changes of energy in a larger supercell of 96 atoms at four k-points", "program": "Our DFT code, after the semilocal runs in VASP 6.6.1, with our own scripts for the search, the relaxations and the size correction", "known_error": "As it's run here, against 9 measured levels of interstitials (all in Si or Ge), this method was 0.13 eV off on average, or 12% of the gap (28% at worst), where guessing mid-gap is 26% off. Any that it didn't find in the gap (2) count as at its edge. That missed our pass mark, since it lacked over a fifth of the levels. It gave no value for 1 more. The tests of the method as it's run here weren't blind: the calculation, and our rules for which values count, were refined after results on those cases had been seen, though nothing was fitted to them."}, "values": {"host_band_gap_eV": 1.67, "stable_charges": [1, 0, -1], "transition_levels": [{"charges": "+1/0", "above_valence_band_eV": 0.07, "below_conduction_band_eV": 1.61}, {"charges": "0/-1", "above_valence_band_eV": 0.81, "below_conduction_band_eV": 0.86}], "capture_of_a_carrier": {"check_of_the_relaxation_energy": {"method": "r²SCAN in VASP, on its own structures, corrected for each cell's size", "in_the_first_supercell_at_one_k_point_eV": 0.53, "in_96_atoms_with_four_k_points_eV": 0.6}, "charge_before": 0, "captures": "electron", "zero_phonon_line_eV": 0.86, "relaxation_energy_eV": 0.54, "mean_phonon_energy_meV": 29, "huang_rhys_factor": 18.5, "classical_barrier_to_nonradiative_capture_eV": 0.05, "emission_peak_if_radiative_eV": null, "emission_width_at_300_K_eV": null}}}, "DD-RSH-CAM": {"method": {"name": "DD-RSH-CAM supercell at one k-point, with the atoms relaxed from where r²SCAN left them after a search in PBEsol, and corrected for its size, with r²SCAN's changes of energy in a larger supercell of 96 atoms at four k-points", "program": "Our DFT code, after the semilocal runs in VASP 6.6.1, with our own scripts for the search, the relaxations and the size correction", "known_error": "As it's run here, against 9 measured levels of interstitials (all in Si or Ge), this method was 0.23 eV off on average, or 20% of the gap (54% at worst), and mostly too high, where guessing mid-gap is 26% off. Any that it didn't find in the gap (2) count as at its edge. That missed our pass mark, since it lacked over a fifth of the levels. It gave no value for 1 more. The tests of the method as it's run here weren't blind: the calculation, and our rules for which values count, were refined after results on those cases had been seen, though nothing was fitted to them."}, "values": {"host_band_gap_eV": 1.89, "stable_charges": [1, 0, -1], "transition_levels": [{"charges": "+1/0", "above_valence_band_eV": 0.13, "below_conduction_band_eV": 1.76}, {"charges": "0/-1", "above_valence_band_eV": 0.88, "below_conduction_band_eV": 1.01}], "capture_of_a_carrier": {"check_of_the_relaxation_energy": {"method": "r²SCAN in VASP, on its own structures, corrected for each cell's size", "in_the_first_supercell_at_one_k_point_eV": 0.53, "in_96_atoms_with_four_k_points_eV": 0.6}, "charge_before": 0, "captures": "electron", "zero_phonon_line_eV": 1.01, "relaxation_energy_eV": 0.5, "mean_phonon_energy_meV": 30, "huang_rhys_factor": 16.7, "classical_barrier_to_nonradiative_capture_eV": 0.13, "emission_peak_if_radiative_eV": 0.51, "emission_width_at_300_K_eV": 0.4}}}}, "agreement": "The functionals r²SCAN, HSE06 and DD-RSH-CAM agree that this defect can turn positive (a donor level) or negative (an acceptor level), and that it is stable at a charge of +1, 0 and −1. A level counts here however deep it is, and needn't dope the crystal. Of the levels that can be compared, (+1/0) differs most: r²SCAN, HSE06 and DD-RSH-CAM put it 4%, 4% and 7% of the way up their gaps, and differ by 3% of the gap. These results aren't independent: the hybrids start from r²SCAN's structures and spins, or from each other's, and try no other charge, and r²SCAN takes HSE06's band edges.", "formation_energy_from_the_elements_in_mid_gap": {"about": "The guest comes from its element at 0 K, and any atom that it replaces returns to its own, so no compound limits their chemical potentials. The Fermi level is in the middle of HSE06's gap, and each method has its own lowest charge there. The elements have r²SCAN's structures and magnetic orders in each method, but for weak moments and moves worth under 0.05 eV, and any change that r²SCAN found in a larger supercell is added in each. Unless it's noted otherwise, the r²SCAN and rev-vdW-DF2 values are VASP's, shifted by our DFT code's difference from it on single points in r²SCAN. The HSE06 value comes from the same code and supercells as its levels, with no dispersion forces. The rev-vdW-DF2 value comes from single points in VASP on r²SCAN's structures and spins, at each charge within 0.5 eV of the lowest in r²SCAN. HSE06's and rev-vdW-DF2's formation energies haven't been checked against measurements.", "r²SCAN": {"program": "VASP, shifted towards our DFT code", "charge": -1, "energy_eV": 2.25}, "HSE06": {"program": "our DFT code", "charge": -1, "energy_eV": 2.52, "by_charge_with_fermi_level_at_valence_band_top_eV": {"+1": 2.48, "0": 2.55, "−1": 3.36}}, "rev-vdW-DF2": {"program": "VASP, shifted towards our DFT code", "charge": -1, "energy_eV": 2.11}, "agreement": {"on_the_sign": "they agree", "spread_eV": 0.41, "spread_as_percent_of_the_mean_size": 18}}, "explaining_quantities": {"about": "These are for the first supercell, and the charges that came out stable, except those whose energy is only an estimate. Each functional relaxes from the last one's structure, and stops once it's predicted to gain under 8 meV more (16 in r²SCAN, after its first step), so distances may be a few hundredths of an Å off its own minimum, or still the last one's. One k-point can split bonds that should be equal, by as much as 6% for a soft centre in a narrow gap, and so a splitting of that size doesn't show a real distortion. A guest's move off its site may be false too. Orbitals are Kohn–Sham ones at the supercell's one k-point, which misses the band edges, and count from that functional's own valence-band top with no correction for the cell's charge, so they aren't transition levels. The nearest atoms needn't all be bonded.", "host_band_edges_on_r²SCAN's_structure_with_the_mean_potentials_aligned": {"r²SCAN": {"valence_band_top_eV": 0.0, "conduction_band_bottom_eV": 1.28}, "HSE06": {"valence_band_top_eV": -0.18, "conduction_band_bottom_eV": 1.49}}, "host_static_permittivity_in_r²SCAN_principal_values": [12.6, 12.6, 12.6], "r²SCAN": {"moments_and_shares": "within VASP's atomic spheres", "by_charge": {"+1": {"is_settled": false, "nearest_atoms_Å": {"As": [1.77, 3.41], "Al": [1.85], "Ga": [1.98]}, "largest_move_of_a_host_atom_Å": 0.77, "the_cell's_moment_μB": 0, "highest_filled_orbital": {"eV": -0.46, "percent_on_the_guest": 29}, "lowest_empty_orbital": {"eV": 0.08, "percent_on_the_guest": 11}}, "0": {"nearest_atoms_Å": {"As": [1.81, 3.4], "Al": [1.82], "Ga": [1.93]}, "largest_move_of_a_host_atom_Å": 0.73, "the_cell's_moment_μB": 1, "moment_on_the_guest_μB": 0.06, "highest_filled_orbital": {"eV": -0.09, "percent_on_the_guest": 9}, "lowest_empty_orbital": {"eV": 1.0, "percent_on_the_guest": 8}}, "-1": {"nearest_atoms_Å": {"Al": [1.83], "As": [1.86, 3.34], "Ga": [1.88]}, "largest_move_of_a_host_atom_Å": 0.78, "the_cell's_moment_μB": 0, "highest_filled_orbital": {"eV": 0.25, "percent_on_the_guest": 10}, "lowest_empty_orbital": {"eV": 2.01, "percent_on_the_guest": 1}}}}, "HSE06": {"moments_and_shares": "Hirshfeld's and Voronoi's, in our DFT code", "by_charge": {"+1": {"nearest_atoms_Å": {"As": [1.76, 3.41], "Al": [1.85], "Ga": [1.97]}, "largest_move_of_a_host_atom_Å": 0.77, "the_cell's_moment_μB": 0, "highest_filled_orbital": {"eV": -0.58, "percent_on_the_guest": 20}, "lowest_empty_orbital": {"eV": 0.47, "percent_on_the_guest": 9}}, "0": {"nearest_atoms_Å": {"As": [1.8, 3.41], "Al": [1.82], "Ga": [1.92]}, "largest_move_of_a_host_atom_Å": 0.73, "the_cell's_moment_μB": 1, "moment_on_the_guest_μB": 0.08, "highest_filled_orbital": {"eV": -0.15, "percent_on_the_guest": 7}, "lowest_empty_orbital": {"eV": 1.42, "percent_on_the_guest": 6}}, "-1": {"nearest_atoms_Å": {"Al": [1.83], "As": [1.86, 3.34], "Ga": [1.87]}, "largest_move_of_a_host_atom_Å": 0.77, "the_cell's_moment_μB": 0, "highest_filled_orbital": {"eV": 0.18, "percent_on_the_guest": 7}, "lowest_empty_orbital": {"eV": 2.37, "percent_on_the_guest": 1}}}}, "DD-RSH-CAM": {"moments_and_shares": "Hirshfeld's and Voronoi's, in our DFT code", "by_charge": {"+1": {"nearest_atoms_Å": {"As": [1.76, 3.42], "Al": [1.84], "Ga": [1.97]}, "largest_move_of_a_host_atom_Å": 0.77, "the_cell's_moment_μB": 0, "highest_filled_orbital": {"eV": -0.58, "percent_on_the_guest": 18}, "lowest_empty_orbital": {"eV": 0.55, "percent_on_the_guest": 8}}, "0": {"nearest_atoms_Å": {"As": [1.8, 3.4], "Al": [1.82], "Ga": [1.92]}, "largest_move_of_a_host_atom_Å": 0.72, "the_cell's_moment_μB": 1, "moment_on_the_guest_μB": 0.08, "highest_filled_orbital": {"eV": -0.11, "percent_on_the_guest": 6}, "lowest_empty_orbital": {"eV": 1.46, "percent_on_the_guest": 6}}, "-1": {"nearest_atoms_Å": {"Al": [1.82], "As": [1.85, 3.34], "Ga": [1.86]}, "largest_move_of_a_host_atom_Å": 0.76, "the_cell's_moment_μB": 0, "highest_filled_orbital": {"eV": 0.22, "percent_on_the_guest": 7}, "lowest_empty_orbital": {"eV": 2.43, "percent_on_the_guest": 1}}}}}, "structure": {"host": {"relaxed_in": "r²SCAN", "relaxed_by": "our DFT code", "cell": {"a": 5.671}, "sites": [["Ga", "3c", 0, 0.5, 0.5], ["Al", "1a", 0, 0, 0], ["As", "4e", 0.2498, 0.2498, 0.2498]], "starting_structure": "an ordered model of a disordered alloy, made by putting other elements into a structure from the Materials Project or the Crystallography Open Database and relaxing it with the learned potential PET-OMat"}, "defect_in_r²SCAN": {"supercell_vectors_Å": [[-5.671, -5.671, 5.671], [-5.671, 5.671, 5.671], [-5.671, 0.0, -11.342]], "the_16_nearest_atoms_from_the_guest_by_charge_Å": {"+1, not settled": [["As", 0.09, 1.77, 0.01], ["Al", -1.24, -0.61, -1.22], ["Ga", 1.4, -0.65, 1.24], ["As", 0.05, -1.88, 2.84], ["As", 0.04, -1.88, -2.86], ["As", -2.85, -1.94, 0.02], ["Ga", -1.59, 2.7, 1.53], ["As", 2.97, -1.93, -0.08], ["Ga", 1.75, 2.67, -1.55], ["Ga", -1.38, -3.29, 1.43], ["As", -2.66, 0.96, -2.69], ["Ga", 1.49, -3.29, -1.48], ["As", 2.78, 0.97, 2.66], ["As", -2.74, 0.98, 2.79], ["As", 2.86, 0.97, -2.84], ["Al", -1.21, -0.32, 4.23]], "0": [["As", 0.04, 1.81, 0.0], ["Al", -1.22, -0.54, -1.24], ["Ga", 1.32, -0.6, 1.27], ["As", -2.86, -1.84, 0.0], ["As", 0.03, -1.82, -2.89], ["As", 0.0, -1.84, 2.88], ["As", 2.92, -1.85, -0.04], ["Ga", -1.54, 2.76, 1.56], ["Ga", 1.6, 2.76, -1.58], ["Ga", -1.43, -3.21, 1.44], ["Ga", 1.48, -3.21, -1.48], ["As", -2.66, 1.03, -2.69], ["As", 2.73, 1.03, 2.68], ["As", -2.75, 1.06, 2.8], ["As", 2.8, 1.06, -2.83], ["Ga", -4.19, -0.3, 1.33]], "-1": [["Al", -1.24, -0.41, -1.28], ["As", -0.36, 1.78, -0.41], ["Ga", 1.3, -0.49, 1.26], ["As", -0.05, -1.77, 2.83], ["As", 2.88, -1.77, -0.08], ["As", -2.91, -1.74, -0.08], ["As", -0.02, -1.72, -2.94], ["Ga", -1.49, 2.81, 1.42], ["Ga", 1.47, 2.8, -1.54], ["Ga", -1.5, -3.12, 1.37], ["Ga", 1.43, -3.12, -1.54], ["As", 2.69, 1.13, 2.63], ["As", -2.81, 1.18, 2.7], ["As", -2.78, 1.05, -2.82], ["As", 2.73, 1.17, -2.87], ["Al", -1.38, -0.21, 4.15]]}}}, "notes": {"on all the methods": ["Charges from +3 to −3 were calculated, in a supercell of 48 atoms whose images lie 9.8 Å apart. There, at one mean-value k-point, away from Γ, VASP relaxed 191 defect structures with PBEsol, and then, with r²SCAN, the best at each charge that the defect held. A relaxation stops, often at its first step in the second functional, once it is predicted to gain under 4 meV more in the first or 8 meV in the second (16 after its first step), and that gain is counted. One that runs out of steps may have up to 50 meV left. The size correction (after Kumagai and Oba) uses a static permittivity of 12.6. Of the structures in PBEsol, 120 began from random places, at charges of +2, +1, 0, −1 and −3, and 18 of these came to no usable end. An earlier best structure at each such charge was also relaxed further in PBEsol, towards a tolerance of 0.2 meV. Where PBEsol left other forms near the best there, the lowest few were relaxed in r²SCAN too. Last, eight in PBEsol began from the best structure of a nearby charge. That stage, with its finds carried to nearby charges, lowered the first supercell's own state by 0.22 eV at +3, 0.23 eV at +2 and 0.25 eV at −1. Since the first supercell's size can decide between close structures, one more of them, at a charge of +1, was relaxed in r²SCAN in a larger one too. No clearly lower state came of that.", "Only its likeliest places and some random ones were calculated, so a lower one may have been missed.", "A guest that takes a host atom's site, and leaves that atom between the others, can count as this defect too, but the search often misses such forms. The values aren't compared with those of the two as separate defects, which may cost less.", "Only the nearest neighbours are listed, so longer bonds may be left out.", "Every value leaves out spin–orbit coupling, which in r²SCAN narrows the host's gap by 0.10 eV (8%).", "The host was relaxed with its symmetry kept. On a coarser k-mesh that both codes took, VASP's gap with the supercell's PAW files differs from our DFT code's in HSE06 by −0.017 eV (−1.0%), and in DD-RSH-CAM by −0.084 eV (−4.5%). The conduction-band bottom is set by our DFT code's gap, so depths below it from VASP's cells would change by as much against VASP's own.", "DD-RSH-CAM's share of exact exchange comes from the electronic permittivity in r²SCAN, and wasn't made self-consistent. Fitted to the screening in the random-phase approximation on r²SCAN's bands, its inverse range is 1.20 Å⁻¹.", "The search can still miss a lower structure. In 91 settled defects of a random sample, twelve further random starting structures at each charge that they held lowered the least energy at some Fermi level by over 0.1 eV in 11, in r²SCAN's first supercell. The median of those falls was 0.4 eV (17% of the gap), and the largest 1.9 eV. Counting unstable charges too, 27 of 424 states fell by over 0.1 eV. This record's search had one more round than was tested there, and how often that still misses a structure wasn't measured.", "At a charge of +3, +2 and −1, the search's last stage replaced its earlier state, for a gain of under 0.5 eV. That earlier state could still be the lower in a larger supercell or a hybrid.", "To scale any error here, 0.1 eV is 6% of this crystal's gap in HSE06. The tests and other runs of ours that the methods' notes cite mostly used earlier builds of the programs."], "on r²SCAN": ["Aligned by the mean electrostatic potential, HSE06's valence-band top lies 0.18 eV below r²SCAN's, and its conduction-band bottom 0.21 eV above r²SCAN's, whose gap is 1.28 eV with the supercell's settings. Unless it is said below, a deep level stays put while those edges move, so its depth changes by that edge's shift.", "With r²SCAN, VASP also relaxed the states that are stable or nearly so in a larger supercell, of 96 atoms whose images lie 13.9 Å apart, and corrected them likewise. That changed their energies by −0.11 eV at +2, −0.05 eV at +1, +0.04 eV at 0 and +0.02 eV at −1. In that cell they and the perfect crystal were last relaxed with four k-points in place of one, which by itself changed their energies by up to 0.13 eV. The results include those changes, while the structures and the relaxation that follows a capture are the first cell's. Any other charge takes the change of the nearest one that was repeated. Counting from the valence-band top, the first cell alone gave (0/−1) at 0.80 eV.", "At a charge of −1, it has 1 Al at 1.83 Å, 1 As at 1.86 Å and 1 Ga at 1.88 Å, and one As atom has moved 0.8 Å away from it. At a charge of 0, with one unpaired electron and 60% of the atoms' spin on one As, it has 1 As at 1.81 Å, 1 Al at 1.82 Å and 1 Ga at 1.93 Å, and one As atom has moved 0.7 Å away from it. At a charge of +1, it has 1 As at 1.77 Å, 1 Al at 1.85 Å and 1 Ga at 1.98 Å, and one As atom has moved 0.8 Å away from it.", "At a charge of −3 it or the atoms near it can rearrange, but the best such structure that was found misses being stable by 0.51 eV where it comes nearest: it has 1 Al at 1.88 Å and 3 Ga at 2.00 Å.", "These energies put the crystal 3 meV per atom above its competing phases of other formulas, which is within the functional's error, so it is taken as level with them, which narrows the chemical potentials' range or fixes them. From its element at 0 K, whatever else that would form, it costs 2.01 eV less.", "At a charge of 0 the defect can capture an electron from the conduction-band bottom, which frees 0.89 eV. The atoms then move, by 5.0 amu^½ Å in mass-weighted distance, and give 0.53 eV to phonons, so the emission peaks at 0.37 eV. Of that relaxation, 0.03 eV is the correction for the cell's size, mostly for the ions' polarisation beyond it. The motion and its forces are only those within the cell. By the forces that set off that motion, the phonons' mean energy is 28 meV, and so the Huang–Rhys factor is 19. That makes the band 0.29 eV wide at half its height in the cold, and 0.41 eV at 300 K. The two states' parabolas cross 0.06 eV up, which is the classical barrier to capture without light. Any error in HSE06's gap passes into these energies. Stiff modes rule the phonons' mean energy, so the Huang–Rhys factor is a lower bound. By these energies so much of what the capture frees goes to phonons that it would hardly give light, so its peak and width are only for information. In our tests of an earlier version of this method in GaN, emission peaks were 0.15 to 0.9 eV too low, or 4 to 26% of its gap.", "The spin isn't settled, since in the first supercell, with two unpaired electrons the charge of +1 lies only about 0.14 eV higher than with none.", "With the Fermi level at the valence-band top, the formation energy is 7.89 eV at a charge of −2. By these runs that charge is never stable, and in a larger cell the defect may not keep it.", "N₂ is taken as no richer than at 1000 K and 1 bar, and all else is at 0 K.", "At a charge of +3 and +2, where it isn't stable, the last carriers may be the band's own, which only so small a cell holds near the defect. The level (+1/0) lies inside r²SCAN's own valence band, and would leave the gap if it moved with that edge to HSE06's. The level (+1/0) lies so near the valence-band top that the charge +1 may not be stable.", "The chemical potentials rest on energies at 0 K in r²SCAN, by our DFT code, of the elements, the host and any competing phases, each relaxed within its symmetry and searched for lower magnetic states in small cells. Those phases were picked from lists of known and predicted crystals by earlier calculations and learned potentials' estimates, so one may have been missed. Unmeasured cells that seem to be only the host with a little of the guest weren't counted."], "on HSE06": ["Our DFT code then relaxed the perfect cell and eight of the defect's structures in HSE06, on the same lattice. The perfect cell's atoms hardly moved. The valence-band top and the gap of 1.67 eV are HSE06's by our DFT code for the crystal's own cell, whose atoms were relaxed likewise, but on a k-mesh and with its symmetry kept. That hardly changed the gap.", "At each structure's end our DFT code searched for a lower electronic state, with the net spin free. The atoms were held in that search, so it can miss a state that is lower only once they have moved. For the states that count it found none more than 0.03 eV lower.", "With r²SCAN, VASP also relaxed the states that are stable or nearly so in a larger supercell, of 96 atoms whose images lie 13.9 Å apart, and corrected them likewise. That changed their energies by −0.11 eV at +2, −0.05 eV at +1, +0.04 eV at 0 and +0.02 eV at −1. In that cell they and the perfect crystal were last relaxed with four k-points in place of one, which by itself changed their energies by up to 0.13 eV. HSE06 wasn't run in that cell, and its energies at those charges are given the same changes. Any other charge takes the change of the nearest one that was repeated.", "As the Fermi level rises through the gap, the defect's charge goes from +1 to 0, then −1. (+1/0) lies 0.07 eV above the valence-band top and 1.61 eV below the conduction-band bottom. (0/−1) lies 0.81 eV above the valence-band top and 0.86 eV below the conduction-band bottom.", "Counting from the valence-band top, the study from r²SCAN's energies, in the same gap, has (+1/0) at 0.07 eV; (0/−1) at 0.78 eV.", "At a charge of −1, it has 1 Al at 1.83 Å, 1 As at 1.86 Å and 1 Ga at 1.87 Å, and one As atom has moved 0.8 Å away from it. At a charge of 0, with one unpaired electron and 58% of the atoms' spin on one As, it has 1 As at 1.80 Å, 1 Al at 1.82 Å and 1 Ga at 1.92 Å, and one As atom has moved 0.7 Å away from it. At a charge of +1, it has 1 As at 1.76 Å, 1 Al at 1.85 Å and 1 Ga at 1.97 Å, and one As atom has moved 0.8 Å away from it.", "At a charge of −3 it can rearrange, but the best such structure that was found misses being stable by 0.60 eV where it comes nearest: it has 1 Al at 1.87 Å and 3 Ga at 1.99 Å.", "The defect's own relaxation in HSE06 gained 0.03 eV at +3, 0.02 eV at +2, 0.01 eV at +1, 0.01 eV at 0, 0.01 eV at −1, 0.01 eV at −2 and 0.02 eV at −3.", "At a charge of 0 the defect can capture an electron from the conduction-band bottom, which frees 0.86 eV. The atoms then move, by 5.0 amu^½ Å in mass-weighted distance, and give 0.54 eV to phonons, so the emission peaks at 0.32 eV. Of that relaxation, 0.03 eV is the correction for the cell's size, mostly for the ions' polarisation beyond it. The motion and its forces are only those within the cell. By the forces that set off that motion, the phonons' mean energy is 29 meV, and so the Huang–Rhys factor is 18. That makes the band 0.29 eV wide at half its height in the cold, and 0.41 eV at 300 K. The two states' parabolas cross 0.05 eV up, which is the classical barrier to capture without light. Any error in HSE06's gap passes into these energies. Stiff modes rule the phonons' mean energy, so the Huang–Rhys factor is a lower bound. By these energies so much of what the capture frees goes to phonons that it would hardly give light, so its peak and width are only for information. This hybrid's light, as it's calculated here, wasn't checked against measurement.", "The level (+1/0) lies so near the valence-band top that the charge +1 may not be stable.", "The search can miss holes that are trapped on separate anions, and the hybrid was given a further start for them only where its notes say so, on one choice of atoms. So a state with several holes may lie lower than any here, by some tenths of an eV or more, which would move or add levels on the valence band's side."], "on DD-RSH-CAM": ["Our DFT code then relaxed the perfect cell and eight of the defect's structures in DD-RSH-CAM, on the same lattice. The perfect cell's atoms moved by up to 0.01 Å, which gained 0.01 eV, and the defect's structures were given the same moves beforehand. The valence-band top and the gap of 1.89 eV are DD-RSH-CAM's by our DFT code for the crystal's own cell, whose atoms were relaxed likewise, but on a k-mesh and with its symmetry kept. That widened the gap by 0.01 eV. DD-RSH-CAM's share of exact exchange falls from 100% at short range to 9% at long range, which is the inverse of the crystal's electronic permittivity, and is half way between at 0.4 Å.", "At each structure's end our DFT code searched for a lower electronic state, with the net spin free. The atoms were held in that search, so it can miss a state that is lower only once they have moved. For the states that count it found none more than 0.03 eV lower.", "With r²SCAN, VASP also relaxed the states that are stable or nearly so in a larger supercell, of 96 atoms whose images lie 13.9 Å apart, and corrected them likewise. That changed their energies by −0.11 eV at +2, −0.05 eV at +1, +0.04 eV at 0 and +0.02 eV at −1. In that cell they and the perfect crystal were last relaxed with four k-points in place of one, which by itself changed their energies by up to 0.13 eV. DD-RSH-CAM wasn't run in that cell, and its energies at those charges are given the same changes. Any other charge takes the change of the nearest one that was repeated.", "As the Fermi level rises through the gap, the defect's charge goes from +1 to 0, then −1. (+1/0) lies 0.13 eV above the valence-band top and 1.76 eV below the conduction-band bottom. (0/−1) lies 0.88 eV above the valence-band top and 1.01 eV below the conduction-band bottom.", "Counting from the valence-band top, the study from r²SCAN's energies, in HSE06's gap of 1.7 eV, has (+1/0) at 0.07 eV; (0/−1) at 0.78 eV. That puts (+1/0) 1.60 eV and (0/−1) 0.89 eV below HSE06's conduction-band bottom.", "At a charge of −1, it has 1 Al at 1.82 Å, 1 As at 1.85 Å and 1 Ga at 1.86 Å, and one As atom has moved 0.8 Å away from it. At a charge of 0, with one unpaired electron and 57% of the atoms' spin on one As, it has 1 As at 1.80 Å, 1 Al at 1.82 Å and 1 Ga at 1.92 Å, and one As atom has moved 0.7 Å away from it. At a charge of +1, it has 1 As at 1.76 Å, 1 Al at 1.84 Å and 1 Ga at 1.97 Å, and one As atom has moved 0.8 Å away from it.", "At a charge of −3 it can rearrange, but the best such structure that was found misses being stable by 0.15 eV where it comes nearest: it has 1 Al at 1.87 Å and 3 Ga at 1.98 Å.", "The defect's own relaxation in DD-RSH-CAM gained 0.04 eV at +3, 0.02 eV at +2, 0.02 eV at +1, 0.02 eV at 0, 0.02 eV at −1, 0.02 eV at −2 and 0.03 eV at −3.", "At a charge of 0 the defect can capture an electron from the conduction-band bottom, which frees 1.01 eV. The atoms then move, by 4.9 amu^½ Å in mass-weighted distance, and give 0.50 eV to phonons, so the emission peaks at 0.51 eV. Of that relaxation, 0.03 eV is the correction for the cell's size, mostly for the ions' polarisation beyond it. The motion and its forces are only those within the cell. By the forces that set off that motion, the phonons' mean energy is 30 meV, and so the Huang–Rhys factor is 17. That makes the band 0.29 eV wide at half its height in the cold, and 0.40 eV at 300 K. The two states' parabolas cross 0.13 eV up, which is the classical barrier to capture without light. Any error in DD-RSH-CAM's gap passes into these energies. Stiff modes rule the phonons' mean energy, so the Huang–Rhys factor is a lower bound. This hybrid's light, as it's calculated here, wasn't checked against measurement.", "The search can miss holes that are trapped on separate anions, and the hybrid was given a further start for them only where its notes say so, on one choice of atoms. So a state with several holes may lie lower than any here, by some tenths of an eV or more, which would move or add levels on the valence band's side."]}, "run_times": ["HSE06 single point, with a search for lower states, in our DFT code, 2 runs (48 to 49 atoms): 147 to 288 s each on 8 vCPUs (AMD EPYC).", "HSE06 relaxation, with a search for lower states, in our DFT code, 9 runs (48 to 49 atoms): 244 to 2,338 s each on 8 vCPUs (AMD EPYC, Intel Xeon).", "HSE06 band edges of the host in our DFT code, 2 runs (8 atoms): 12 to 20 s each on 16 vCPUs (AMD EPYC).", "HSE06 relaxation of the host's own cell in our DFT code (8 atoms): 14 s on 8 vCPUs (AMD EPYC).", "DD-RSH-CAM single point, with a search for lower states, in our DFT code, 2 runs (48 to 49 atoms): 151 to 351 s each on 8 vCPUs (AMD EPYC).", "DD-RSH-CAM relaxation, with a search for lower states, in our DFT code, 9 runs (48 to 49 atoms): 218 to 2,217 s each on 8 vCPUs (AMD EPYC, Intel Xeon).", "DD-RSH-CAM band edges of the host in our DFT code, 2 runs (8 atoms): 13 to 18 s each on 16 vCPUs (AMD EPYC).", "DD-RSH-CAM relaxation of the host's own cell in our DFT code (8 atoms): 29 s on 8 vCPUs (Intel Xeon).", "HSE06 single point of a reference in our DFT code (2 atoms): 8 s on 8 vCPUs (AMD EPYC).", "r²SCAN single point, with a search for lower states, in our DFT code, 4 runs (48 to 49 atoms): 50 to 196 s each on 8 vCPUs (AMD EPYC, Intel Xeon).", "r²SCAN single point of a reference in our DFT code (2 atoms): 3 s on 8 vCPUs (AMD EPYC).", "G₀W₀ of the host in our DFT code (8 atoms): 10 s on 16 vCPUs (AMD EPYC).", "G₀W₀ of a doped supercell in our DFT code, 2 runs (49 atoms): 50 to 56 s each on 16 vCPUs (AMD EPYC)."]}